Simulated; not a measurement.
{"formula": "Ca5Sn3", "space_group": "I4/mcm", "property": "Mössbauer parameters", "of": {"nucleus": "119Sn"}, "method": {"name": "r²SCAN", "program": "dft", "known_error": "In our tests its isomer shifts missed 27 measured ones by 0.12 mm/s on average, and its splittings were typically a quarter off, and too large for tin(II)."}, "notes": ["The parameters are for atoms at rest. Velocities are for the γ ray of 23.87 keV. The splitting has the sign of eQVzz, for the excited level's tabulated quadrupole moment Q of −132 mb (Stone, IAEA, INDC(NDS)-0833, 2021). A site's number counts its element's sites in the structure's order.", "The isomer shift is against CaSnO₃ or SnO₂, from the density at the nucleus by a straight line that is fitted to the measured shifts of 27 sites. How well it ranks similar crystals hasn't been tested.", "Spin–orbit coupling is left out, which can move the gradients at and beside Sn. In our tests it moved some heavy elements' by next to nothing, and Bi's in Bi₂Se₃ by over half."], "caution": "The crystal's structure or ground state is in some doubt; see the notes after the results.", "values": {"sites": {"Sn1": {"isomer_shift_mm_per_s": 1.85, "quadrupole_splitting_mm_per_s": 0.24, "Vzz_1e21_V_per_m2": -2.93, "asymmetry": 0, "Vzz_axis": "along c"}, "Sn2": {"isomer_shift_mm_per_s": 1.85, "quadrupole_splitting_mm_per_s": -1.57, "Vzz_1e21_V_per_m2": 18.5, "asymmetry": 0.36, "Vzz_axis": "at right angles to c (towards a neighbouring Sn)"}}, "mean_isomer_shift_mm_per_s": 1.85}, "structure": {"cell": {"a": 8.137, "c": 15.474}, "sites": [["Ca", "4c", 0, 0, 0], ["Ca", "16l", 0.1773, 0.6773, 0.141], ["Sn", "4a", 0, 0, 0.25], ["Sn", "8h", 0.3757, 0.8757, 0]], "relaxed_in": "r²SCAN", "starting_structure": "a calculated one from the Materials Project"}, "ground_state": {"method": "r²SCAN", "program": "dft", "energy_above_hull_meV_per_atom": 6, "magnetic_order": "none"}, "notes_on_the_results": {"notes": ["By Löwdin's projections, Sn1's valence shell holds 1.50 s and 3.69 p electrons, of which the p orbital along the axis of Vzz holds 1.24 electrons, and the two across it 1.23 each on average; Sn2's valence shell holds 1.40 s and 3.50 p electrons, of which the p orbital along the axis of Vzz holds 0.92 electrons, and the two across it 1.29 each on average. These counts move charge from anions to cations, so they compare only between sites with like neighbours, and to about 0.03 electron. In our tests such counts followed large changes of a gradient, but not always those of about 10%. In a few test crystals an s electron was worth about +3.6 mm/s of shift, and a p electron −0.4.", "The remaining notes are on the crystal's structure and ground state.", "Learned potentials relaxed some other structures of this formula and put them higher, and DFT didn't calculate them, so one may still be lower."]}, "run_times": {"this_property": ["r²SCAN single point with electric field gradients, 2 runs (16 atoms): 13 s (200 k-points) and 17 s (432 k-points) on 16 vCPUs (AMD EPYC).", "r²SCAN single point (16 atoms, 200 k-points): 16 s on 16 vCPUs (AMD EPYC).", "Together these used 12 vCPU-minutes."]}}